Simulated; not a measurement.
{"formula": "Fr2CrF5", "space_group": "P4/mmm", "property": "effective masses", "method": {"name": "r²SCAN+U without spin–orbit coupling or phonons, as the bare bands' conductivity masses, averaged over each edge's carriers at 300 K", "program": "The DFT code and BoltzTraP2 26.3.1"}, "notes": ["A carrier's mass is the harmonic mean over directions.", "The distance to the next band is the least at one k-point, among the states within 0.1 eV of the edge.", "The moments are held in their order, which a real crystal may have lost at 300 K. Another order, even of nearly the same energy, can halve or double a heavy mass.", "These masses can depend strongly on the U, and with the same U two codes differed by a quarter in one of our tests. Real carriers in such a crystal may hop as small polarons, which are left out.", "The remaining notes are on the crystal's structure and ground state.", "Nearly all the compounds of Fr from which the hull is built are copies of like elements' compounds, so a missing competing phase is likelier than usual.", "In our tests on five chlorides and bromides, the gap in r²SCAN with a U was up to 1.5 eV too narrow. We have tested no fluoride, whose gap may be several eV too narrow.", "r²SCAN+U can choose the wrong magnetic order, or give one to a crystal that really has none."], "caution": "Some of these results are doubtful; see the notes after them.", "values": {"electron_mass_mₑ": 1.7, "electron_masses_by_direction_mₑ": {"in the ab plane": 46, "along c": 0.59}, "electron_density_of_states_mass_mₑ": 4.9, "effective_density_of_conduction_states_at_300_K_per_cm3": 2.7e+20, "distance_to_the_next_conduction_band_of_its_spin_eV": 1.05, "hole_mass_mₑ": 15, "hole_masses_by_direction_mₑ": {"in the ab plane": 14, "along c": 21}, "hole_density_of_states_mass_mₑ": 8.5, "effective_density_of_valence_states_at_300_K_per_cm3": 6.3e+20, "distance_to_the_next_valence_band_of_its_spin_eV": 0.29}, "structure": {"cell": {"a": 6.78, "c": 3.983}, "sites": [["Fr", "2e", 0, 0.5, 0.5], ["Cr", "1a", 0, 0, 0], ["F", "1b", 0, 0, 0.5], ["F", "4j", 0.1984, 0.1984, 0]], "relaxed_in": "r²SCAN+U (U = 1 eV on Cr)", "starting_structure": "a guess, made by putting other elements into another crystal's structure, with its cell estimated from like compounds, by learned potentials and a fit to DFT's volumes"}, "ground_state": {"method": "r²SCAN+U", "program": "dft", "energy_above_hull_meV_per_atom": 0, "magnetic_order": "antiferromagnetic"}, "notes_on_the_results": {"notes": ["The magnetic cell is twice as large as the crystal's primitive cell. That folds the bands, so the next band can be the same one, brought from another wavevector."], "on_the_method": {"known_error": "We have no test on magnets or on bands as narrow as its holes', whose masses depend strongly on the functional and the U, and whose real carriers often hop as small polarons."}}, "run_times": {"this_property": ["r²SCAN+U single point with band energies, 5 runs (16 atoms, 96 k-points, spin-polarised): from 20 s (bands at 23 k-points) to 88 s (bands at 320 k-points) on 16 vCPUs (AMD EPYC), summing to 5.0 min.", "BoltzTraP2, band interpolation and Boltzmann transport (16 atoms, 8 bands, 337 irreducible k-points): 3 s on 4 vCPUs (AMD EPYC).", "Together these used 81 vCPU-minutes."]}}